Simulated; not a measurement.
{"formula": "Li4CrSbO6", "space_group": "C2", "property": "effective masses", "method": {"name": "r²SCAN+U without spin–orbit coupling or phonons, as the bare bands' conductivity masses, averaged over each edge's carriers at 300 K", "program": "The DFT code and BoltzTraP2 26.3.1"}, "notes": ["A carrier's mass is the harmonic mean over directions.", "The distance to the next band is the least at one k-point, among the states within 0.1 eV of the edge.", "The masses are averaged over magnetic domains.", "The moments are held in their order, which a real crystal may have lost at 300 K. Another order, even of nearly the same energy, can halve or double a heavy mass.", "These masses can depend strongly on the U, and with the same U two codes differed by a quarter in one of our tests. Real carriers in such a crystal may hop as small polarons, which are left out.", "The remaining notes are on the crystal's structure and ground state.", "In our tests on oxides, the gap in r²SCAN with a U missed measured ones by 0.5 eV on average, and was about as often too wide as too narrow.", "r²SCAN+U can choose the wrong magnetic order, or give one to a crystal that really has none."], "caution": "Some of these results are doubtful; see the notes after them.", "structure": {"cell": {"a": 5.131, "b": 8.875, "c": 5.121, "beta": 109.59}, "sites": [["Li", "2a", 0, 0, 0], ["Li", "2a", 0, 0.3186, 0], ["Li", "2a", 0, 0.6728, 0], ["Li", "2b", 0, 0.1613, 0.5], ["Cr", "2b", 0, 0.8293, 0.5], ["Sb", "2b", 0, 0.4952, 0.5], ["O", "4c", 0.2235, 0.661, 0.7329], ["O", "4c", 0.2455, 0.4857, 0.272], ["O", "4c", 0.2475, 0.8391, 0.2695]], "relaxed_in": "r²SCAN+U (U = 1 eV on Cr)", "starting_structure": "a calculated one from the Open Quantum Materials Database"}, "values": {"electron_mass_mₑ": 0.88, "electron_masses_by_direction_mₑ": {"at 3° from the normal to the bc plane": 0.74, "along b": 0.77, "at 3° from c": 1.4}, "electron_density_of_states_mass_mₑ": 0.87, "effective_density_of_conduction_states_at_300_K_per_cm3": 2e+19, "distance_to_the_next_conduction_band_of_its_spin_eV": 0.28, "hole_mass_mₑ": 8.7, "hole_masses_by_direction_mₑ": {"along b": 4.2, "at 4° from a": 12, "at 4° from the normal to the ab plane": 40}, "hole_density_of_states_mass_mₑ": 12, "effective_density_of_valence_states_at_300_K_per_cm3": 1e+21, "distance_to_the_next_valence_band_of_its_spin_eV": 0.04}, "ground_state": {"method": "r²SCAN+U", "program": "dft", "energy_above_hull_meV_per_atom": 0, "magnetic_order": "antiferromagnetic"}, "notes_on_the_results": {"notes": ["The magnetic cell is twice as large as the crystal's primitive cell. That folds the bands, so the next band can be the same one, brought from another wavevector."], "on_the_method": {"known_error": "We have no test on magnets or on bands as narrow as its holes', whose masses depend strongly on the functional and the U, and whose real carriers often hop as small polarons."}}, "run_times": {"this_property": ["r²SCAN+U single point with band energies, 5 runs (24 atoms, 180 k-points, spin-polarised): from 69 s (bands at 219 k-points) to 2.2 min (bands at 320 k-points) on 16 vCPUs (Intel Xeon), summing to 8.6 min.", "BoltzTraP2, band interpolation and Boltzmann transport (24 atoms, 12 bands, 619 irreducible k-points): 13 s on 4 vCPUs (Intel Xeon).", "Together these used 2.3 vCPU-hours."]}}